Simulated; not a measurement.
{"formula": "Na2SrGeS4", "space_group": "R3c", "property": "relaxed structure and ground state", "method": {"name": "HSEsol", "program": "dft", "in_general": "The crystal is relaxed with density functional theory in a plane-wave PAW code, using HSEsol, a hybrid of PBEsol with a quarter of exact exchange at short range, with spin. DFT starts from a learned potential's guess (PET-MAD or PET-OMat) where that lies near the starting structure, and from the starting structure too where the guess goes far. A few collinear magnetic orders are tried wherever a moment survives, and the relaxation keeps the starting symmetry unless such an order lowers it. All this is at 0 K, for perfectly ordered crystals, without zero-point energy, spin–orbit coupling, a Hubbard U or long-range dispersion forces. Here r²SCAN relaxes each crystal first and searches its magnetic orders. HSEsol then relaxes it again on a coarser k-mesh, and its energy is corrected to the usual mesh by the change that r²SCAN shows between the two. In HSE06, where we tested it, that leaves an error of about 2 meV per atom in an insulator, and up to 20 in a metal. Where both functionals give a crystal no moments and a gap of over 0.15 eV, and r²SCAN shows that the coarser mesh displaces its structure, that is corrected in the same way.", "caveats": ["HSEsol keeps HSE06's screening length, which HSE06's authors chose partly by its agreement with 13 solids' measured band gaps, and this crystal may have been among them."]}, "values": {"volume_Å3_per_atom": 22.81, "density_g_per_cm3": 3.04, "formation_energy_eV_per_atom": -1.321, "band_gap_eV": 3.82, "least_direct_gap_eV": 3.82, "magnetic_order": "none"}, "structure": {"cell": {"a": 23.464, "c": 6.89}, "sites": [["Na", "18b", 0.0068, 0.465, 0], ["Na", "18b", 0.0681, 0.358, 0.8114], ["Sr", "18b", 0.1448, 0.0103, 0.272], ["Ge", "18b", -0.0006, 0.1901, 0.7753], ["S", "18b", 0.0017, 0.2528, 0.5307], ["S", "18b", 0.0081, 0.1056, 0.6785], ["S", "18b", 0.0738, 0.2524, 0.9905], ["S", "18b", 0.1865, 0.4266, 0.6094]], "relaxed_in": "HSEsol", "starting_structure": "a measured one from the Crystallography Open Database", "before_relaxation": {"space_group": "R3c", "cell": {"a": 23.543, "c": 6.946}, "sites": [["Na", "18b", 0.0043, 0.465, 0], ["Na", "18b", 0.0636, 0.3544, 0.8247], ["Sr", "18b", 0.1475, 0.0087, 0.2852], ["Ge", "18b", 0.0008, 0.1892, 0.7867], ["S", "18b", 0.0023, 0.2504, 0.5418], ["S", "18b", 0.0067, 0.1022, 0.6912], ["S", "18b", 0.0779, 0.2486, 0.9951], ["S", "18b", 0.1849, 0.4273, 0.6203]]}}, "measured": ["Measured at an unlisted temperature: a = 23.543 Å and c = 6.946 Å (Wu et al., Chemical Science, 2019; COD 1550650). The relaxed volume is 1.5% smaller. In the measured cell, the relaxed fractional coordinates put every atom within 0.17 Å of its measured place. One Na atom's 2 nearest Na in the measured crystal lie at a mean of 3.26 Å, and in the relaxed one the same atoms lie at a mean of 3.34 Å. Either the calculation or the measurement may be at fault, since published coordinates are often much less sure than the cell."], "notes_on_the_results": {"notes": ["Relaxed Na₂SrGeS₄: space group R3c, 48 atoms in the primitive cell, 22.81 Å³ per atom, 3.04 g/cm³", "Neighbours: Na1 has 6 S at 2.80 to 2.98 Å [NaS₆ octahedron, angles 77 to 100°]. Na2 has 6 S at 2.79 to 3.28 Å. Sr has 7 S at 2.96 to 3.19 Å. Ge has 4 S (2 at 2.20, 1 at 2.21 and 1 at 2.22 Å) [GeS₄ tetrahedron, angles 103 to 114°]. S1 has 1 Ge at 2.22 Å, 5 Na (4 at 2.86 to 2.93 and 1 at 3.28 Å) and 1 Sr at 3.19 Å. S2 has 1 Ge at 2.20 Å and 3 Sr (1 at 2.96, 1 at 3.00 and 1 at 3.02 Å). S3 has 1 Ge at 2.20 Å, 4 Na (1 at 2.82, 2 at 2.83 and 1 at 3.10 Å) and 1 Sr at 3.14 Å. S4 has 1 Ge at 2.21 Å, 3 Na (1 at 2.79, 1 at 2.80 and 1 at 2.98 Å) and 2 Sr at 3.08 and 3.10 Å. The shortest Na–Na distance is 3.34 Å, Na–Ge 3.40 Å, Sr–Ge 3.63 Å and Na–Sr 3.63 Å.", "DFT ends in this structure both from the starting structure and from a learned potential's guess. Those two relaxations were in r²SCAN, from whose result HSEsol went on.", "Formation energy: −1.321 eV per atom, from bcc Na (space group Im-3m), fcc Sr (space group Fm-3m, ferromagnetic in the lowest state that our search found in HSEsol, unlike the real metal), Ge (space group Fd-3m) and orthorhombic S₈ (space group Fddd).", "Magnetism: no moments.", "r²SCAN had relaxed the crystal to 23.42 Å³ per atom.", "Band gap (HSEsol): 3.82 eV, direct, at Γ. On this structure r²SCAN's gap is 3.28 eV, and direct."]}, "run_times": {"this_calculation": ["The learned potential PET-MAD, first guess at the structure, which DFT may not use (48 atoms): 16 s on 4 vCPUs (Intel Xeon).", "r²SCAN single point, 4 runs (48 atoms): from 26 s (8 k-points, spin-polarised) to 45 s (54 k-points) on 16 vCPUs, summing to 2.2 min.", "r²SCAN single point (48 atoms, 4 k-points): 18 s on 4 vCPUs (Intel Xeon).", "r²SCAN relaxation, 2 runs (48 atoms, 5 steps): 48 s (7 k-points) and 55 s (8 k-points) on 16 vCPUs (Intel Xeon).", "HSEsol relaxation (48 atoms, 4 k-points, 5 steps): 6.8 min on 32 vCPUs (AMD EPYC).", "r²SCAN single point with band energies, 2 runs (48 atoms, 8 k-points): 34 s (bands at 9 k-points) and 44 s (bands at 26 k-points) on 16 vCPUs (AMD EPYC).", "HSEsol single point with band energies (48 atoms, 7 k-points, bands at 2 k-points): 3.1 min on 32 vCPUs (AMD EPYC).", "Together these used 6.7 vCPU-hours."]}}